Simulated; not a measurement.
{"formula": "InTiVF6", "space_group": "C2/c", "property": "surface energy and band edges", "of": {"face": "(0 0 1)", "termination": "half a plane of In, with 3 F at 1.85 Å beneath it as cut"}, "method": {"name": "r²SCAN+U (U = 1.4 eV on Ti and 1 eV on V) on a slab, with HSE06 for the band edges that are marked so", "program": "dft", "known_error": "Magnets with a gap are untested, and on ten faces of other crystals ionisation energies were on average 0.8 eV too low in r²SCAN and 0.4 eV off in HSE06, and up to 1.7 and 1.1 too low. No slab in those tests had a U."}, "notes": ["The slab was started in the crystal's magnetic order, and no other was tried at the face.", "The band edges are the crystal's own, and leave out the face's states in the gap.", "The moments are sizes, for each element's outermost atoms, however deep those lie. Each is within a sphere whose radius is about 0.4 of its atom's shortest bond, so a change in that bond at the face changes the value by that alone.", "The cut leaves half of one plane on each side, and a face that ends in a whole plane can have very different values.", "The cut breaks 11.4 In–F (2.73 to 2.77 Å) bonds per nm², for the two new faces together.", "The slab is bare and stoichiometric. A learned potential (PET-OMat) chose its cut and starting positions, from which r²SCAN+U relaxed it, with its middle held. A reconstruction may have been missed.", "The remaining notes are on the crystal's structure and ground state.", "The crystal's structure is within 0.1 Å of space group P-31c.", "In our tests on five chlorides and bromides, the gap in r²SCAN with a U was up to 1.5 eV too narrow. We have tested no fluoride, whose gap may be several eV too narrow.", "r²SCAN+U can choose the wrong magnetic order, or give one to a crystal that really has none.", "With a U, an order of the d orbitals can distort a crystal far more than it really does."], "caution": "Some of these results are doubtful; see the notes after them.", "values": {"surface_energy_J_per_m2": 0.071, "ionisation_energy_eV": 4.28, "electron_affinity_eV": 2.73, "ionisation_energy_hse06_eV": 4.83, "electron_affinity_hse06_eV": 2.03, "gap_at_face_eV": 1.43, "empty_surface_states_below_conduction_bottom_eV": 0.13, "tensile_surface_stress_averaged_over_directions_N_per_m": 0.3, "outer_atoms_move_out_from_slab_middle_A": {"In": -0.4}, "moment_within_spheres_of_topmost_atoms_μB": {"Ti": 0.71, "V": 2.25}, "their_moment_within_spheres_in_the_crystal_μB": {"Ti": 0.74, "V": 2.28}}, "structure": {"cell": {"a": 5.479, "b": 9.568, "c": 11.656, "beta": 90.37}, "sites": [["In", "4a", 0, 0, 0], ["Ti", "4e", 0, 0.3359, 0.25], ["V", "4e", 0, 0.6692, 0.25], ["F", "8f", 0.1275, 0.4949, 0.1596], ["F", "8f", 0.1704, 0.191, 0.1597], ["F", "8f", 0.1913, 0.1818, 0.6567]], "relaxed_in": "r²SCAN+U (U = 1.4 eV on Ti and 1 eV on V)", "starting_structure": "a calculated one from the Alexandria database", "slab": {"atoms": 72, "thickness_A": 23.3, "surface_cell": {"a": 5.48, "b": 9.57, "gamma": 90.0}}}, "ground_state": {"method": "r²SCAN+U", "program": "dft", "energy_above_hull_meV_per_atom": 75, "magnetic_order": "antiferromagnetic"}, "notes_on_the_results": {"notes": ["The face is weakly bound and r²SCAN+U lacks long-range dispersion forces, so its surface energy may be too low.", "In HSE06 the crystal and the slab may have their open shells in different states, so its band edges are less sure.", "In the slab's middle, the orbitals that have a U started from the crystal's own filling. Near its faces they went on from a thinner slab's, which had started from that too. The free atoms were slightly shaken. Some or all of the outer Ti ions ended in another filling than the crystal's. The outer ions' other fillings weren't searched, and one may lie lower.", "The remaining notes are on the crystal's structure and ground state.", "The crystal's relaxation began in space group P-31c with 18 atoms in the primitive cell, and didn't keep that symmetry."]}, "run_times": {"this_property": ["The learned potential PET-OMat, first guess at the structure, which DFT may not use (36 atoms): 16 s on 4 vCPUs (AMD EPYC).", "The learned potential PET-OMat, screening and relaxations of candidate slabs, 5 runs: from 13 s (at most 96 atoms) to 14 min (at most 200 atoms, 11 faces) on 16 vCPUs (AMD EPYC), summing to 22 min.", "r²SCAN+U relaxation in a fixed cell, 9 runs (spin-polarised): from 2.1 min (36 atoms, 24 k-points, 11 steps) to 55 min (108 atoms, 4 k-points, cell with vacuum, 34 steps) on 16 vCPUs, summing to 2.0 h.", "r²SCAN+U single point, 10 runs (spin-polarised): from 14 s (36 atoms, 24 k-points) to 4.3 min (108 atoms, 4 k-points, cell with vacuum) on 16 vCPUs, summing to 13 min.", "r²SCAN+U single point with band energies, 2 runs (spin-polarised): 10 s (36 atoms, 18 k-points, bands at 1 k-point) and 2.9 min (72 atoms, 12 k-points, bands at 22 k-points, cell with vacuum) on 16 vCPUs (AMD EPYC).", "HSE06 single point with band energies (36 atoms, 18 k-points, bands at 1 k-point, spin-polarised): 98 s on 32 vCPUs (Intel Xeon).", "HSE06 single point (36 atoms, 6 k-points, spin-polarised, cell with vacuum): 76 min on 16 vCPUs (Intel Xeon).", "Together these used 63 vCPU-hours.", "These runs were for 5 cuts of its faces together."]}}